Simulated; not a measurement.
{"formula": "PtF6", "space_group": "Pnma", "property": "magnetic ground state among collinear orders", "method": {"name": "r²SCAN+rVV10", "program": "dft", "known_error": "On oxides and halides that come out as metals without a U in our tests, it told rightly whether a magnet has a net moment or is an antiferromagnet in 25 of 44, and gave moments to 32 of 38 that have no magnetic order. Its competing phases and elements may have used any of our builds. Put on one zero, their energies agreed within 0.13 meV per atom in nine of ten, but about one magnetic run in fifty ended in another state."}, "notes": ["The moments are spins alone, and a site's is that within a sphere whose radius is about 0.4 of its atom's shortest bond.", "A label such as F1 counts that element's sites, in the structure's order.", "The values with spin–orbit coupling rest on a further run, with no atom moved and the spins started along c. All the others leave it out.", "The ground state's two gaps alone don't show whether spin–orbit coupling has inverted the bands.", "Without a U, r²SCAN+rVV10 can turn an insulating oxide or halide with moments into a metal.", "The magnetic orders were compared without spin–orbit coupling, which is strong on Pt, and can change which is lowest.", "r²SCAN+rVV10 can give a metal moments that are too large, or that the real one lacks, and can choose the wrong order."], "caution": "Some of these results are doubtful; see the notes after them.", "structure": {"cell": {"a": 8.978, "b": 8.291, "c": 4.78}, "sites": [["Pt", "4c", 0.1269, 0.25, 0.0857], ["F", "4c", 0.007, 0.25, 0.7678], ["F", "4c", 0.2468, 0.25, 0.4043], ["F", "8d", 0.0076, 0.0911, 0.2448], ["F", "8d", 0.2468, 0.0914, 0.9281]], "relaxed_in": "r²SCAN+rVV10", "starting_structure": "a calculated one from the Materials Project"}, "values": {"magnetic_order": "ferromagnetic", "kind_of_order_is_decided_in_this_method": true, "net_moment_μB_per_formula_unit": 2.0, "magnetisation_T": 0.26, "site_moments_μB": {"Pt": 0.65, "F1": 0.17, "F2": 0.17, "F3": 0.18, "F4": 0.18}, "spin_polarisation_at_fermi_level_percent": -100, "whole_band_gap_of_the_insulating_spin_eV": 3.85, "with_spin_orbit": {"sizes_of_spin_moments_μB": {"Pt": 0.51, "F": 0.14}, "net_spin_moment_μB_per_formula_unit": 1.55}, "without_it_on_the_same_k_points": {"sizes_of_spin_moments_μB": {"Pt": 0.65, "F": 0.18}, "net_spin_moment_μB_per_formula_unit": 2.0}, "list_of_orders": [{"order": "parallel spins", "energy_meV_per_magnetic_atom": 0}, {"order": "spins opposed in none of the Pt–Pt pairs at 4.76 Å and half at 4.80 Å", "energy_meV_per_magnetic_atom": 7.3}, {"order": "spins opposed in half of the Pt–Pt pairs at 4.76 Å and 1/4 at 4.80 Å", "energy_meV_per_magnetic_atom": 11.8}, {"order": "spins opposed in none of the Pt–Pt pairs at 4.76 Å and all at 4.80 Å", "energy_meV_per_magnetic_atom": 14.6}, {"order": "spins opposed in all of the Pt–Pt pairs at 4.76 Å and half at 4.80 Å", "energy_meV_per_magnetic_atom": 18.9}]}, "ground_state": {"method": "r²SCAN+rVV10", "program": "dft", "energy_above_hull_meV_per_atom": 0}, "notes_on_the_results": {"notes": ["By their coarse meshes of k-points, the list's energies can be several meV off.", "The polarisation is averaged over about 0.1 eV, and is negative since it favours the minority spin.", "This is the lowest state found from 14 collinear starts. The list's distances and energies, per Pt, are from rougher runs with fewer k-points, on the structure relaxed from parallel spins. With the two compared states relaxed and with the full k-points, the best other state lies 4.3 meV per Pt higher. The list leaves out further states, from +16.3 up.", "It is a half-metal, with its gap in the majority spin. The crystal's molecules are separate and have unpaired electrons, so the run could miss a gap that needs those to stay on their own molecules, or the molecules to distort or pair up.", "By the formula's charges, its Pt has four 5d electrons, and in an octahedron spin–orbit coupling usually leaves such an ion with no moment (J = 0). So the real crystal may well have no moments on Pt, and no order of them. In our tests K₂OsBr₆ and Ba₂YIrO₆ kept their moments even with the coupling, though both are really non-magnetic (Warzanowski et al., doi:10.1103/PhysRevB.108.125120, 2023; and Hammerath et al., arXiv:1707.06027, 2017)."]}}